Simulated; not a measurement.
{"formula": "Zn4TeSe3", "space_group": "R3m", "property": "point defect", "of": {"defect": "interstitial H"}, "method": {"name": "DD-RSH-CAM supercell at one k-point, with the atoms held where r²SCAN+rVV10 left them after a search in PBEsol, and corrected for its size", "program": "VASP 6.6.1, with our DFT code for the band gap and the permittivities, and pydefect 0.10.1 for the correction", "known_error": "Hydrogen's levels were 0.13 eV from measured ones on average in eight semiconductors."}, "notes": ["Charges from +1 to −1 were calculated, in a supercell of 56 atoms whose images lie 10.8 Å apart. There, at one mean-value k-point, away from Γ, VASP relaxed twelve defect structures with PBEsol, and then, with r²SCAN+rVV10, the best at each charge that the defect held. A relaxation stops, often at its first step in the second functional, once it is predicted to gain under 4 meV more in the first or 8 meV in the second, and that gain is counted. One that runs out of steps may have up to 50 meV left. The size correction (after Kumagai and Oba) uses a static permittivity of 9.6 to 9.8 by axis.", "Only its likeliest places were calculated, so a lower one may have been missed. Only the nearest neighbours are listed, so longer bonds may be left out.", "The remaining notes are on the crystal's structure and ground state.", "Without spin–orbit coupling, a narrow gap in r²SCAN+rVV10 of a compound of Sb, Te, Hg or Tl can be too wide as well as too narrow.", "With spin–orbit coupling a gap in r²SCAN+rVV10 is usually too narrow, so it needn't be nearer the real one than the gap without."], "values": {"host_band_gap_eV": 2.0, "stable_charges": [1, -1], "transition_levels": [{"charges": "+1/-1", "above_valence_band_eV": 1.16, "below_conduction_band_eV": 0.85}]}, "structure": {"cell": {"a": 4.07, "c": 39.843}, "sites": [["Zn", "3a", 0, 0, 0], ["Zn", "3a", 0, 0, 0.2418], ["Zn", "3a", 0, 0, 0.4943], ["Zn", "3a", 0, 0, 0.7469], ["Te", "3a", 0, 0, 0.3077], ["Se", "3a", 0, 0, 0.061], ["Se", "3a", 0, 0, 0.5557], ["Se", "3a", 0, 0, 0.8083]], "relaxed_in": "r²SCAN+rVV10", "starting_structure": "a calculated one from the Alexandria database"}, "ground_state": {"method": "r²SCAN+rVV10", "program": "our DFT code", "energy_above_hull_meV_per_atom": 23, "magnetic_order": "none"}, "notes_on_the_results": {"notes": ["VASP then ran DD-RSH-CAM on three of the defect's structures and on the perfect cell, with the atoms held. Those are the states that were stable in r²SCAN or might become so, and the hybrid hasn't tested any other charge. The valence-band top is the perfect cell's highest level, moved by r²SCAN's step from its k-point to the true top, and the gap of 2.0 eV is DD-RSH-CAM's by our DFT code. These values leave out spin–orbit coupling, which narrows the ground state's gap by 0.27 eV. DD-RSH-CAM's share of exact exchange falls from 100% at short range to 15% at long range, which is the inverse of the crystal's electronic permittivity, and is half way between at 0.4 Å.", "As the Fermi level rises through the gap, the defect's charge goes from +1 to −1. (+1/−1) lies 1.16 eV above the valence-band top and 0.85 eV below the conduction-band bottom. It takes more than one electron at once (negative U), and there the charge 0 lies 0.55 eV higher.", "Counting from the valence-band top, the study from r²SCAN+rVV10's energies, in HSE06's gap of 1.5 eV, has (+1/−1) at 0.75 eV. That puts (+1/−1) 0.77 eV below HSE06's conduction-band bottom.", "At a charge of +1, it has 1 Te at 1.71 Å and 1 Zn at 1.88 Å. At a charge of −1, it has 2 Zn at 1.70 to 1.72 Å, and 2 Zn atoms have moved 0.7 Å towards it."]}, "run_times": {"this_property": ["Our DFT code, r²SCAN DFPT permittivity and Born charges with their ground state (8 atoms, 128 k-points, 432-point k-mesh for the density and further k-points of its own for the field's response): 2.4 min on 4 vCPUs (AMD EPYC).", "Our DFT code, RPA@r²SCAN dielectric matrix at one q-point with its ground state (8 atoms, 4 k-points, 795 empty bands, 150 eV screening cutoff): 13 s on 16 vCPUs (AMD EPYC).", "Our DFT code, DD-RSH-CAM single point (8 atoms, 100 k-points): 63 s on 16 vCPUs (AMD EPYC).", "Our DFT code, r²SCAN single point, 2 runs (8 atoms): 8 s (64 k-points) and 9 s (256 k-points) on 4 vCPUs.", "Our DFT code, r²SCAN single point with band energies, 3 runs (8 atoms): from 7 s (64 k-points, bands at 3 k-points) to 22 s (64 k-points, bands at 48 k-points) on 4 vCPUs, summing to 36 s.", "Our DFT code, HSE06 single point (8 atoms, 100 k-points): 50 s on 16 vCPUs (AMD EPYC).", "Our DFT code, r²SCAN DFPT Γ-point phonons, permittivity and Born charges with their ground state (8 atoms, 128 k-points, 432-point k-mesh for the density and further k-points of its own for the field's response): 63 s on 16 vCPUs (AMD EPYC).", "pydefect, finite-size charge corrections, 18 runs: 1 to 4 s each on 4 vCPUs (AMD EPYC), summing to 50 s.", "Its runs, timed or not, include those on the perfect crystal, and the semilocal search for the defect's structures."]}}